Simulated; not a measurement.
{"formula": "BaMnO3", "space_group": "R-3m", "property": "magnetocrystalline anisotropy and orbital moments", "method": {"name": "r²SCAN with spin–orbit coupling, in the projected form, by second variation", "program": "dft", "known_error": "On insulators with first-row d³ or high-spin d⁵ ions in our tests, it missed the measured anisotropy by up to 0.35 meV per magnetic atom. On eight of those in the DFT code, second variation missed by up to 0.13 meV, which was half of that crystal's measured value, and gave the wrong sign for one with a tiny anisotropy. r²SCAN has no unique form for spins that can tilt. On 60 random magnets with small cells, in the DFT code but with older PAW data and coarser k-meshes, the spin–orbit part in its multicollinear form, which we trust less, differed from the projected form's by a median of 21%, and had the other sign for 6. In the projected form, second variation came within 10% of self-consistent runs for 56 of the 58 of those that had both."}, "notes": ["In the calculated order, spins are opposed in all of the Mn1–Mn2 pairs at 2.49 Å. An element's sites are numbered as they come in the structure. The real crystal's pattern can be another.", "The anisotropy is for 0 K, and includes the dipolar energy. We haven't tested the orbital moments against measurements.", "The remaining notes are on the crystal's structure and ground state.", "In our tests on oxides, the gap in r²SCAN with a U missed measured ones by 0.5 eV on average, and was about as often too wide as too narrow.", "r²SCAN+U can choose the wrong magnetic order, or give one to a crystal that really has none."], "caution": "Some of these results are doubtful; see the notes after them.", "values": {"anisotropy_constant_MJ_per_m3": -0.19, "anisotropy_energy_meV_per_magnetic_atom": -0.079, "easy_plane_at_right_angles_to": "c", "direction_is_clear_of_the_known_error": false, "orbital_moments_μB": {"spins along c": {"Mn1": -0.009, "Mn2": -0.012}, "spins along a": {"Mn1": -0.012, "Mn2": -0.013}}}, "structure": {"cell": {"a": 5.673, "c": 20.963}, "sites": [["Ba", "3a", 0, 0, 0], ["Ba", "6c", 0, 0, 0.2193], ["Mn", "3b", 0, 0, 0.5], ["Mn", "6c", 0, 0, 0.3813], ["O", "9e", 0.5, 0, 0], ["O", "18h", 0.1469, 0.8531, 0.5585]], "relaxed_in": "r²SCAN+U (U = 1.7 eV on Mn)", "starting_structure": "a calculated one from the Materials Project"}, "ground_state": {"method": "r²SCAN+U", "program": "dft", "energy_above_hull_meV_per_atom": 0, "magnetic_order": "antiferromagnetic"}, "notes_on_the_results": {"notes": ["Spin–orbit coupling is added to the collinear state by second variation. In r²SCAN the spin moments within atomic spheres are Mn1 ±2.41, Mn2 ±2.44, O2 ±0.03 μB. This calculation leaves out the U, so its moments and gap differ from the ground state's. Without spin–orbit coupling, and on a rough k-mesh, the gap is about 2.5 eV.", "The spins come out lying in the plane at right angles to c. Along c they cost 0.079 meV per magnetic atom more, so K = −0.195 MJ/m³. In our tests on insulators semilocal functionals have missed by as much as this K, so which direction is easiest is in some doubt.", "In meV per magnetic atom, the energy along a less that along c is made of −0.035 from spin–orbit coupling in second variation and −0.044 from the dipolar fields between the atoms (without a sample's shape). Half the change in each element's spin–orbit energy is Ba +0.001, Mn −0.037, O +0.001. That splits what two elements cause together equally between them, and would add up to the first part if second order were exact.", "Orbital moments are means over a site's atoms, projected on orthogonalised (Löwdin) atomic orbitals, in second variation, and positive where parallel to the atom's spin.", "The dipolar part is summed over the spin density of the run without spin–orbit coupling. It leaves out each atom's field on itself, taking an atom to be all the points that lie nearest to it. With touching spheres as the atoms, it would be −0.047 meV per magnetic atom, in place of −0.044.", "In its projected form, r²SCAN sees the spin density only along the direction that is being tested, so a tilt of the spins away from that direction has no exchange field.", "The finest k-mesh has 256 points, with a smearing of 0.05 eV. The directions are compared by their free energies at that smearing. The PAW data and the cutoff, of 594 eV, are the defaults of the DFT code."]}, "run_times": {"this_property": ["r²SCAN single point (30 atoms, 32 k-points, spin-polarised): 16 s on 8 vCPUs (Intel Xeon).", "NumPy and SciPy, dipolar sum over the spin density: 17 s on 8 vCPUs (Intel Xeon).", "r²SCAN single point with force-theorem magnetic anisotropy, continued from the converged state, 2 runs (30 atoms, 32 k-points, spin-polarised): 64 s and 3.0 min (256-point k-mesh for the non-self-consistent bands) on 8 vCPUs (Intel Xeon).", "Together these used 37 vCPU-minutes."]}}